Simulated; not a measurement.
{"formula": "PrCo2Ge2", "space_group": "I4/mmm", "property": "relaxed structure and formation energy", "method": {"name": "r²SCAN", "program": "our DFT code", "known_error": "On magnetic metals in our tests, it missed measured formation enthalpies by 0.08 eV per atom and volumes by 2% on average. Its competing phases and elements may have used one too. Put on one zero, their energies agreed within 0.13 meV per atom in nine of ten, but about one magnetic run in fifty ended in another state."}, "notes": ["A learned potential took the relaxation's first steps, and DFT finished it. No distortion of lower symmetry was looked for, except any that an order of spins or orbitals brings, so the crystal may be unstable against one.", "The hull is built from a list of measured and predicted phases of these elements, in the same method. Most of those were relaxed by a learned potential and then loosely by DFT, which in a few left the potential's cell as it was.", "The states at the Fermi level are averaged over about 0.1 eV.", "The formation energy is relative to double hcp Pr, ferromagnetic fcc Co (lower in r²SCAN than its usual form) and diamond Ge.", "Pr is calculated as trivalent, with its 4f electrons held in the core, so their moment and levels are left out. Its PAW file is pslibrary's, regenerated with an added f projector that was set by agreement with VASP.", "Holding 4f in the core leaves false steps in formation energy from one lanthanide to the next. The energy above the hull mostly cancels these steps. r²SCAN puts the magnetic metals Cr, Fe and Co too low in energy beside many of their compounds, so one that has been made can seem unstable, most of all where that element is among its competing phases. In our tests, the formation energies of CoSb, Co₂P, Zr₂Co, HfCo₂, FeGe, FeSi and Cr₃Si lay about 0.1 to 0.2 eV per atom above measured ones, but those of Pt's alloys with Cr or Fe (CrPt₃, FePt, FePt₃ and Fe₃Pt) lay about as far below. A frozen 4f shell overstates the lanthanides' contraction. In our r²SCAN tests against measured cells, insulators' volumes were typically 2% too large with Pr or Nd and 1 to 2% too small with Dy to Tm, against 0.5% too large with Y, La or Lu.", "r²SCAN can give a metal moments that are too large, or that the real one lacks, and can choose the wrong order."], "caution": "Some of these results are doubtful; see the notes after them.", "values": {"formation_energy_eV_per_atom": -0.532, "energy_above_hull_meV_per_atom": 0, "band_gap_eV": 0.0, "states_at_fermi_level_per_eV_per_atom": 0.56, "unenhanced_sommerfeld_coefficient_mJ_per_K2_per_mol_of_atoms": 1.31, "density_g_per_cm3": 7.94, "volume_Å3_per_atom": 16.9, "magnetic_order_without_4f_moments": "antiferromagnetic", "kind_of_order_is_decided_in_this_method": true, "net_moment_without_4f_moments_μB_per_formula_unit": 0.0, "dimensions_of_bonding": 3, "is_polar": false, "nearest_neighbours_Å": {"Co–Ge": 2.35, "Pr–Ge": 3.21}, "neighbours": {"Pr": "8 Ge at 3.21 Å and 8 Co at 3.24 Å [2 more Ge at 3.65 Å]", "Co": "4 Ge at 2.35 Å, 4 Co at 2.90 Å and 4 Pr at 3.24 Å", "Ge": "4 Co at 2.35 Å, 1 Ge at 2.72 Å and 4 Pr at 3.21 Å [1 more Pr at 3.65 Å]"}, "lowest_mixture_of_other_formulas": [{"formula": "PrCoGe2", "space_group": "Cmcm", "share_of_atoms": 0.8, "formation_energy_eV_per_atom": -0.629, "structure_is_from": "the Materials Project"}, {"formula": "Co", "share_of_atoms": 0.2}], "energy_above_that_mixture_meV_per_atom": -29}, "structure": {"cell": {"a": 4.106, "c": 10.023}, "sites": [["Pr", "2a", 0, 0, 0], ["Co", "4d", 0, 0.5, 0.25], ["Ge", "4e", 0, 0, 0.3644]], "relaxed_in": "r²SCAN", "before_relaxation": {"source": "a calculated one from the Materials Project", "space_group": "I4/mmm", "cell": {"a": 4.003, "c": 10.322}, "sites": [["Pr", "2a", 0, 0, 0], ["Co", "4d", 0, 0.5, 0.25], ["Ge", "4e", 0, 0, 0.3657]]}}, "measured": ["The measured magnetic order of its Pr atoms is antiferromagnetic, in an incommensurate pattern, sinusoidally modulated along c, by neutron diffraction, at low temperature (quoted by Kong et al., arXiv:1311.3321, 2013). The calculation holds the 4f electrons of Pr in the core, and so leaves out their moments.", "The measured Néel temperature of its Pr atoms is 26.7 K, by magnetisation, resistivity and heat capacity, on a single crystal (Kong et al., arXiv:1311.3321, 2013). The calculation holds the 4f electrons of Pr in the core, and so leaves out their moments.", "The measured effective moment of the f ion is 3.5 μB, at high temperatures, from the magnetic susceptibility, on a single crystal (Kong et al., arXiv:1311.3321, 2013).", "A real order can be non-collinear, or repeat over a longer distance than any of the few arrangements that are calculated."], "notes_on_the_results": {"notes": ["Learned potentials relaxed some other structures of this formula and put them higher, and DFT didn't calculate them. The nearest is in space group P4/nmm, and is estimated to lie about 85 meV per atom higher.", "The relaxed crystal is itself among the listed phases, one from the Materials Project, and the Materials Project or the COD lists a sample in its space group.", "In its magnetic order, a distortion strains the crystal by up to 1.2%, which is averaged out in the structure that is given."]}, "run_times": {"relaxation_and_ground_state": ["The learned potential PET-OMat, first guess at the structure, which DFT may not use (5 atoms): 8 s on 4 vCPUs (Intel Xeon).", "Our DFT code, r²SCAN single point, 13 runs: from 7 s (5 atoms, 400 k-points, spin-polarised, light settings) to 39 s (10 atoms, 216 k-points, spin-polarised, light settings) on 4 vCPUs, summing to 4.2 min.", "Our DFT code, r²SCAN single point, 6 runs (spin-polarised): from 12 s (10 atoms, 256 k-points, light settings) to 23 s (10 atoms, 576 k-points) on 16 vCPUs, summing to 1.7 min.", "Our DFT code, r²SCAN relaxation (5 atoms, 512 k-points, spin-polarised, 7 steps): 68 s on 4 vCPUs (Intel Xeon).", "Our DFT code, r²SCAN relaxation, 3 runs (10 atoms, spin-polarised): from 14 s (256 k-points, 6 steps) to 21 s (240 k-points, 6 steps) on 16 vCPUs (AMD EPYC), summing to 54 s.", "Our DFT code, r²SCAN single point with band energies (10 atoms, 576 k-points, bands at 252 k-points, spin-polarised): 47 s on 16 vCPUs (AMD EPYC).", "Together these used 76 vCPU-minutes."]}}